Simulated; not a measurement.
{"material": "amorphous Si₅₅H₃₁N₈O₆ at 1.809 g/cm³", "family": "covalent amorphous films", "design": {"base": "Si", "second": "O", "second_percent": 6, "third": "H", "third_percent": 31, "fourth": "N", "fourth_percent": 8, "packing": 80}, "nominal_atomic_percent": {"H": 31.0, "N": 8.0, "O": 6.0, "Si": 55.0}, "method": "One cell of this glass, which learned potentials quenched from the melt and DFT then relaxed. One cell's values scatter about the glass's. Springs hindered gas molecules from forming while it was hot, and O from bonding to C or H. The density is an input. So fast a quench leaves far more dangling bonds than a real film has, and the composition may really crystallise or unmix. VASP then calculated the cells in r²SCAN+rVV10 at one k-point, without spin. A cell counts as relaxed if no force is over 0.15 eV/Å. A learned potential proposes how the ions follow a strain or a field, and directions in which it slides are pinned. That can leave one cell's modulus a fifth too high. The moduli are Voigt's averages, an upper bound. Neighbours are counted within 0.4 Å of the sum of their covalent radii but not across four-membered rings, and their means are over the atoms other than hydrogen. The mean bond length averages each kind of bond's median, and leaves out bonds to hydrogen. The formation energy is from the elements' crystals and molecules, whose runs had their own cutoff and k-meshes, with no correction. The electrons' responses are plain r²SCAN's. The spectrum is of independent electrons on a finer mesh, with the empty bands raised by HSE06's shift. The index is at 633 nm, from ε∞ in a finite field, with that spectrum's dispersion. A defect's absorption can pull a cell's index below √ε∞.", "check_against_measurements": {"summary": "Against measurements on deposited films, at their measured densities, this method's mean error, and its root-mean-square error in a change, were: Young's modulus 15% high and 31% (9 cases, and 4 with no value); index 31% high and 76% (10 cases, and 7 with no value); dielectric constant κ 4% low and 23% (13 cases, and 1 with no value). Over amorphous materials of all sorts, they were 1% high and 2% for 50 bond lengths, and 1% high and 13% for 53 coordination numbers. The index did no better than predicting no change. No formation energy or thermal conductivity was compared.", "properties": {"Young's modulus": {"bar": "missed, with an error in a change of 31%, against a bar of 22% and 143% for predicting no change", "least_change_taken_as_resolved": "37%"}, "dielectric constant κ": {"bar": "missed, with an error in a change of 23%, against a bar of 15% and 40% for predicting no change", "least_change_taken_as_resolved": "27%"}, "mean bond length": {"bar": "missed, with an error in a change of 2.7% among films, against a bar of 2% and 22% for predicting no change", "least_change_taken_as_resolved": "4%"}, "mean coordination number": {"bar": "missed, with an error in a change of 13% (15% among films), against a bar of 10% and 69% for predicting no change", "least_change_taken_as_resolved": "17%"}}, "failed": {"refractive index": "an error in a change of 76%, against a bar of 3.5% and 18% for predicting no change"}}, "caution": "Some of these results are doubtful; see the notes after them.", "atoms_in_the_cell": {"H": 40, "N": 10, "O": 8, "Si": 71}, "density_g_per_cm3": 1.809, "youngs_modulus_gpa": 53.742, "mean_coordination": 3.73, "mean_bond_length_angstrom": 2.218, "formation_energy_ev_per_atom": -0.255, "pressure_gpa": -1.674, "bulk_modulus_gpa": 32.68, "shear_modulus_gpa": 21.919, "hse06_gap_between_levels_at_gamma_ev": 0.85, "failures": ["It gave no response to a field. Its ε∞ was very uneven or far too large, as a level in the gap can make it, and is left out."], "structure_from_the_learned_potential": {"cubic_cell_side_angstrom": 12.833, "positions_angstrom": {"H": [[10.057, 7.855, 12.703], [8.261, 9.575, 0.821], [11.565, 2.24, 5.917], [8.765, 2.358, 12.65], [10.563, 11.073, 10.05], [11.098, 12.028, 3.942], [10.393, 1.361, 4.13], [0.989, 11.764, 10.098], [11.589, 5.841, 4.059], [1.068, 9.982, 7.178], [10.423, 5.898, 1.209], [9.374, 3.957, 3.131], [10.928, 3.294, 1.396], [9.427, 10.924, 2.422], [10.206, 5.275, 5.296], [1.372, 2.977, 10.194], [12.425, 7.796, 1.734], [10.836, 0.127, 7.928], [10.479, 4.519, 8.694], [10.739, 12.769, 1.878], [9.554, 1.032, 1.746], [9.911, 7.977, 2.304], [9.503, 0.113, 11.126], [12.441, 11.994, 6.292], [2.077, 1.486, 7.194], [0.749, 10.108, 0.007], [1.052, 5.279, 3.837], [0.058, 12.694, 0.213], [10.058, 10.081, 4.923], [0.426, 5.2, 11.832], [10.668, 5.056, 6.879], [1.042, 2.516, 5.574], [9.965, 0.122, 0.463], [1.285, 12.718, 5.863], [9.258, 1.732, 7.019], [12.776, 4.031, 7.017], [11.677, 10.723, 7.019], [9.169, 3.152, 10.106], [11.017, 1.249, 9.134], [12.825, 10.76, 3.208]], "N": [[11.539, 11.572, 6.476], [8.704, 5.724, 10.174], [7.623, 4.374, 4.995], [9.008, 12.433, 5.39], [10.373, 0.588, 8.716], [10.347, 0.632, 1.252], [7.955, 1.846, 3.575], [10.074, 4.73, 6.133], [8.858, 2.153, 6.177], [8.019, 4.049, 7.903]], "O": [[8.056, 8.386, 10.059], [0.178, 7.573, 5.437], [0.439, 7.745, 9.647], [10.338, 7.591, 5.657], [11.905, 6.48, 7.65], [10.617, 7.629, 9.789], [8.893, 7.205, 7.847], [11.756, 8.818, 7.608]], "Si": [[5.91, 12.766, 10.195], [12.284, 3.725, 1.808], [5.362, 6.668, 6.741], [10.451, 11.484, 5.145], [2.882, 9.836, 2.232], [1.901, 9.159, 0.153], [2.457, 7.733, 3.121], [5.425, 5.669, 11.164], [1.243, 0.034, 1.103], [7.955, 3.597, 3.418], [7.168, 6.076, 5.201], [9.639, 7.151, 1.104], [4.204, 11.623, 5.163], [1.305, 11.402, 2.914], [7.706, 5.339, 11.573], [4.12, 10.526, 7.226], [8.089, 10.409, 2.044], [3.872, 3.78, 4.906], [6.813, 9.4, 9.576], [5.313, 11.748, 12.375], [3.163, 5.71, 6.22], [12.605, 3.27, 5.756], [6.536, 7.087, 3.19], [8.636, 3.833, 6.308], [7.67, 11.878, 6.405], [5.281, 9.443, 11.524], [3.822, 2.089, 0.07], [2.535, 3.753, 1.087], [2.871, 5.525, 8.578], [4.423, 6.783, 2.253], [9.118, 4.328, 9.218], [2.2, 12.65, 4.688], [6.481, 0.935, 3.299], [7.485, 9.561, 5.935], [1.158, 2.166, 2.102], [5.203, 5.526, 8.806], [7.596, 11.625, 8.954], [0.763, 5.165, 0.454], [6.656, 4.194, 1.499], [4.454, 3.472, 11.168], [4.399, 4.401, 2.5], [3.318, 1.692, 7.991], [9.075, 1.224, 4.778], [5.821, 8.909, 7.441], [11.9, 7.674, 8.815], [3.95, 12.365, 8.856], [12.51, 4.69, 3.898], [3.096, 12.706, 12.44], [2.434, 11.594, 10.447], [5.372, 7.381, 0.029], [0.956, 7.332, 1.337], [2.693, 1.956, 3.844], [6.804, 9.325, 3.682], [9.688, 12.262, 9.821], [9.046, 7.257, 9.467], [6.282, 2.275, 10.38], [5.858, 0.359, 5.516], [11.756, 7.624, 6.438], [4.593, 1.956, 2.337], [2.271, 9.108, 7.203], [6.356, 11.952, 1.731], [2.079, 7.792, 9.222], [6.394, 3.508, 8.313], [7.542, 3.125, 12.268], [8.771, 7.571, 6.241], [1.876, 7.55, 5.423], [2.994, 9.299, 10.905], [4.908, 10.639, 3.117], [7.417, 6.463, 0.934], [2.689, 3.37, 9.595], [5.09, 2.41, 6.567]]}}, "structure_relaxed_by_dft": {"cubic_cell_side_angstrom": 12.833, "positions_angstrom": {"H": [[10.193, 7.925, 12.821], [8.255, 9.602, 0.765], [11.579, 2.262, 5.949], [8.83, 2.328, 12.558], [10.571, 11.096, 10.02], [11.175, 12.061, 3.964], [10.405, 1.412, 4.114], [0.981, 11.748, 10.073], [11.581, 5.869, 4.058], [1.066, 9.992, 7.232], [10.492, 5.946, 1.316], [9.338, 3.993, 3.111], [10.919, 3.332, 1.423], [9.436, 10.94, 2.371], [10.172, 5.235, 5.23], [1.394, 2.903, 10.199], [12.448, 7.827, 1.778], [10.802, 0.17, 7.871], [10.476, 4.517, 8.634], [10.702, 12.725, 1.875], [9.541, 1.028, 1.717], [9.946, 8.028, 2.409], [9.462, 0.121, 11.077], [12.418, 12.007, 6.376], [2.094, 1.429, 7.146], [0.749, 10.102, 0.021], [1.051, 5.286, 3.862], [0.065, 12.672, 0.208], [10.089, 10.076, 4.882], [0.444, 5.249, 11.856], [10.636, 5.07, 6.834], [1.074, 2.567, 5.642], [10.062, 0.199, 0.405], [1.256, 12.719, 5.843], [9.204, 1.725, 7.025], [12.756, 4.081, 7.055], [11.639, 10.708, 7.06], [9.187, 3.137, 10.083], [10.956, 1.297, 9.085], [0.035, 10.685, 3.208]], "N": [[11.523, 11.545, 6.494], [8.7, 5.701, 10.171], [7.566, 4.363, 4.983], [9.027, 12.425, 5.35], [10.334, 0.61, 8.669], [10.369, 0.638, 1.27], [7.94, 1.852, 3.577], [9.998, 4.773, 6.109], [8.829, 2.15, 6.17], [7.994, 4.055, 7.905]], "O": [[8.042, 8.379, 10.057], [0.188, 7.56, 5.466], [0.432, 7.728, 9.665], [10.342, 7.597, 5.68], [11.902, 6.469, 7.667], [10.595, 7.625, 9.787], [8.87, 7.194, 7.85], [11.758, 8.817, 7.628]], "Si": [[5.918, 12.754, 10.177], [12.282, 3.736, 1.836], [5.361, 6.642, 6.76], [10.48, 11.481, 5.13], [2.93, 9.844, 2.223], [1.906, 9.158, 0.175], [2.486, 7.758, 3.155], [5.434, 5.628, 11.206], [1.235, 0.032, 1.109], [7.924, 3.6, 3.404], [7.129, 6.069, 5.202], [9.697, 7.204, 1.192], [4.208, 11.606, 5.175], [1.321, 11.381, 2.911], [7.728, 5.316, 11.604], [4.124, 10.511, 7.239], [8.093, 10.423, 2.003], [3.834, 3.779, 4.898], [6.802, 9.386, 9.574], [5.308, 11.75, 12.353], [3.158, 5.715, 6.241], [12.622, 3.298, 5.799], [6.542, 7.069, 3.18], [8.593, 3.833, 6.3], [7.684, 11.864, 6.376], [5.274, 9.431, 11.522], [3.784, 2.107, 0.047], [2.502, 3.728, 1.122], [2.849, 5.488, 8.597], [4.427, 6.795, 2.266], [9.126, 4.321, 9.197], [2.2, 12.633, 4.694], [6.478, 0.933, 3.274], [7.501, 9.543, 5.896], [1.123, 2.142, 2.143], [5.182, 5.513, 8.845], [7.589, 11.606, 8.914], [0.763, 5.179, 0.482], [6.625, 4.155, 1.451], [4.46, 3.446, 11.141], [4.341, 4.422, 2.511], [3.321, 1.667, 7.952], [9.088, 1.23, 4.765], [5.835, 8.903, 7.425], [11.89, 7.665, 8.835], [3.951, 12.355, 8.848], [12.503, 4.712, 3.929], [3.089, 12.711, 12.423], [2.42, 11.589, 10.441], [5.423, 7.383, 0.043], [0.974, 7.339, 1.388], [2.687, 1.934, 3.84], [6.813, 9.32, 3.638], [9.676, 12.267, 9.772], [9.025, 7.238, 9.47], [6.305, 2.25, 10.384], [5.864, 0.354, 5.501], [11.758, 7.618, 6.459], [4.612, 1.987, 2.3], [2.265, 9.104, 7.234], [6.36, 11.972, 1.702], [2.066, 7.767, 9.239], [6.373, 3.499, 8.312], [7.584, 3.088, 12.24], [8.766, 7.542, 6.238], [1.879, 7.561, 5.445], [2.982, 9.293, 10.911], [4.936, 10.661, 3.114], [7.471, 6.493, 0.947], [2.688, 3.322, 9.572], [5.103, 2.415, 6.539]]}}, "notes_on_the_results": {"known_limit": "A later test found that the cells of amorphous Si₅₅H₃₁N₈O₆ at 1.809 g/cm³ (a packing of 80) have partly unmixed. On average, Si is 80% of the atoms in a cell's richer half and 33% in the other, where a random mix would give about 62% and 48%. The means over the cells may therefore depend on their size, and needn't be a uniform film's. "}, "run_times": ["melt and quenches on learned NEPs in LAMMPS, and an anneal on PET-MAD-S 1.6, 6 runs (127 to 129 atoms): 2,988 to 9,094 s each on 4 vCPUs (AMD EPYC, Intel Xeon).", "r²SCAN+rVV10 relaxation in VASP, 6 runs (127 to 129 atoms): 603 to 2,187 s each on 16 vCPUs (AMD EPYC, Intel Xeon).", "r²SCAN response to a field in VASP, 4 runs (127 to 129 atoms): 984 to 2,276 s each on 16 vCPUs (AMD EPYC, Intel Xeon).", "r²SCAN+rVV10 force constants in VASP, 4 runs (127 to 129 atoms): 776 to 1,518 s each on 16 vCPUs (AMD EPYC, Intel Xeon).", "r²SCAN+rVV10 elastic constants in VASP, 6 runs (127 to 129 atoms): 1,340 to 2,786 s each on 16 vCPUs (AMD EPYC).", "HSE06 levels in VASP, 4 runs (127 to 129 atoms): 129 to 153 s each on 16 vCPUs (AMD EPYC, Intel Xeon).", "r²SCAN optical spectrum in VASP, 4 runs (127 to 129 atoms): 608 to 882 s each on 16 vCPUs (Intel Xeon).", "r²SCAN response to a field in VASP (again, by damped steps, as the Born charges had missed their sum rule), 2 runs (127 to 129 atoms): 3,590 to 7,255 s each on 16 vCPUs (AMD EPYC, Intel Xeon)."]}